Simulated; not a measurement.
{"material": "amorphous Ge₂₃Ga₅Se₇₂", "nominal_atomic_percent": {"Ga": 5.0, "Ge": 23.0, "Se": 72.0}, "how_its_cells_were_made": "A learned potential (a NEP) cooled 6 melts of about 100 atoms (starting temperature 1200 K) at 0.7 K/ps, under 0.3 GPa, and another, PET-MAD, annealed them. VASP, in r²SCAN+rVV10 without spin, then relaxed each glass's atoms and volume at 0 K. The melts were cooled under a load, which was chosen to bring six trial glasses near their measured densities. So fast a quench leaves more disorder than a real glass has, and the composition may really crystallise or unmix.", "cells": 6, "density": {"method": "The volume that VASP's r²SCAN+rVV10 gave after the learned potential's quench.", "known_error": "It was about 4% under the measured density in 32 chalcogenide glasses and films.", "g_per_cm3": 4.11}, "thermal_conductivity": {"method": "Calculated by the harmonic theory of Allen and Feldman, in r²SCAN+rVV10 without spin, by our plane-wave PAW DFT code. That relaxed each cell's atoms again at its volume, to 0.003 eV/Å, and found its force constants by perturbation theory, at 420 eV and Γ. They were interpolated to 4×4×4 wavevectors, with the long-ranged forces of the Born charges. Those forces are left out in cells 2, 3 and 6, where the filled and empty levels at that k-point, which may be a defect's, lie within 0.5 eV, and the levels there are smeared by 0.05 eV. A mode's diffusivity sums its couplings to the others by the heat flux, and we gave that sum's delta function a Gaussian's standard deviation of 0.39 to 0.41 meV, which is four spacings of the lower half of the modes. The modes have Bose–Einstein statistics, and the structure is frozen at every temperature. Anharmonicity, the long free paths of sound waves, any electrons' heat and a film's interfaces are left out.", "known_error": "It usually reads low, and it failed its check on changes. For about 35 chalcogenide glasses and films at room temperature, it gave a median of about 0.75 of the measured value, and 0.6 to 1.15 for eight in ten. Most bulk selenides read about 0.7, as did Ge₂Sb₂Te₅, the best-measured film, while one laboratory's films and two Te-rich glasses mostly read high. It followed the changes among bulk Ge–Ga–Se glasses, but among like tellurides it did worse than assuming none. Other temperatures are unchecked, and many such glasses soften or crystallise below 600 K.", "numerical_tests": "In tests on about ten chalcogenide cells, another k-point moved the value at 300 K by up to 4%, and the recommended 500 eV by about 1% at most. Leaving out the Born charges' forces lowered it by 2 to 6%. VASP's force constants, with our own sum, gave 7% more in one cell. Twice the atoms moved GeSe₂'s by −1 ± 3%.", "at_300_k_w_per_m_k": 0.143, "its_standard_error_over_the_cells": 0.002, "by_cell_at_300_k_w_per_m_k": {"1": 0.134, "2": 0.144, "3": 0.143, "4": 0.143, "5": 0.149, "6": 0.146}, "thermal_diffusivity_at_300_k_mm2_per_s": 0.114, "by_temperature_w_per_m_k": {"100 K": 0.127, "150 K": 0.136, "200 K": 0.14, "250 K": 0.142, "300 K": 0.143, "400 K": 0.145, "500 K": 0.145, "600 K": 0.145}}, "minimum_thermal_conductivity": {"method": "Cahill and Pohl's formula, for comparison, with the speeds of sound from Voigt's averages of VASP's r²SCAN+rVV10 elastic constants. For those a learned potential proposed how the ions follow a strain.", "known_error": "It reads high. For about 35 chalcogenides, the value at 300 K was a median 1.3 times the measured one, and 1.1 to 2.1 for eight in ten. Such cells' Young's moduli average about 14% under the measured ones, so the speeds are probably a little low.", "longitudinal_and_transverse_speeds_km_per_s": [2.12, 1.16], "at_300_k_w_per_m_k": 0.25, "at_high_temperature_w_per_m_k": 0.25}, "thermodynamics": {"method": "Our harmonic sums over the same r²SCAN+rVV10 modes of our DFT code, at constant volume.", "known_error": "They weren't checked against measurements. They leave out anharmonicity, expansion, the glass transition and the configurational entropy.", "heat_capacity_j_per_g_k": {"100 K": 0.218, "150 K": 0.263, "200 K": 0.286, "250 K": 0.298, "300 K": 0.305, "400 K": 0.313, "500 K": 0.317, "600 K": 0.319}, "vibrational_entropy_at_300_k_j_per_k_and_mole_of_atoms": 40.4, "zero_point_energy_mev_per_atom": 28.1}, "vibrations": {"method": "Our sums over the same harmonic r²SCAN+rVV10 modes and Allen–Feldman diffusivities of our DFT code, with the cells pooled. A participation ratio is 1 where all atoms share a mode's energy equally.", "known_error": "They weren't checked against measurements. In four cells of various glasses, VASP's wavenumbers agreed within about 5 cm⁻¹ (root mean square). So small a cell describes the lowest band poorly, and overstates a localised mode's participation ratio.", "columns": ["per cent of the modes", "their mean diffusivity in mm²/s", "per cent of the conductivity at 300 K", "their mean participation ratio at Γ", "per cent of the infrared intensity at Γ, by the Born charges of cells 1, 4 and 5"], "by_wavenumber_per_cm": {"0 to 20": [2.9, 0.427, 11.5, 0.42, 0.1], "20 to 40": [8.1, 0.286, 21.4, 0.46, 0.5], "40 to 60": [9.7, 0.211, 19.0, 0.45, 0.9], "60 to 80": [10.8, 0.166, 16.4, 0.45, 1.6], "80 to 100": [10.0, 0.128, 11.7, 0.43, 3.2], "100 to 120": [8.1, 0.092, 6.8, 0.41, 2.2], "120 to 140": [5.4, 0.062, 3.0, 0.3, 1.2], "140 to 160": [2.1, 0.029, 0.6, 0.18, 0.7], "160 to 180": [1.8, 0.011, 0.2, 0.09, 2.6], "180 to 200": [5.3, 0.018, 0.8, 0.14, 4.2], "200 to 220": [4.6, 0.015, 0.6, 0.12, 7.5], "220 to 240": [4.7, 0.017, 0.7, 0.11, 11.9], "240 to 260": [6.4, 0.04, 2.1, 0.18, 25.1], "260 to 280": [7.9, 0.042, 2.7, 0.2, 18.9], "280 to 300": [6.1, 0.03, 1.5, 0.17, 9.0], "300 to 320": [5.3, 0.026, 1.1, 0.13, 7.9], "320 to 340": [0.8, 0.012, 0.1, 0.06, 2.4]}}, "dielectric_response": {"method": "Perturbation theory in r²SCAN+rVV10 by our DFT code, on one shifted k-point, with the ions' part from the harmonic modes at Γ. One soft mode can dominate that part in a cell, so these are medians over cells 1, 4 and 5.", "known_error": "These weren't checked against measurements, and defect levels in a quenched cell's gap can inflate them. In 99 chalcogenide cells the electronic constant was a median 6% above that of a method in VASP, and the static one 9%.", "electronic_dielectric_constant": 6.13, "static_dielectric_constant": 8.71, "mean_born_charges_e": {"Ga": 2.35, "Ge": 2.38, "Se": -0.92}}, "run_times": ["r²SCAN+rVV10 relaxation, perturbation theory with a field and Allen–Feldman sums in our DFT code, 3 runs (98 to 102 atoms): 3,525 to 4,064 s each on 16 vCPUs (AMD EPYC).", "r²SCAN+rVV10 relaxation, perturbation theory and Allen–Feldman sums in our DFT code, 3 runs (98 to 102 atoms): 3,446 to 3,975 s each on 16 vCPUs (AMD EPYC)."]}